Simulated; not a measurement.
{"formula": "FeO(OH)", "space_group": "Pmn2_1", "property": "band gap and magnetic moments under pressure", "method": {"name": "r²SCAN+U (U = 2.5 eV on Fe), from cells of slightly less and more volume with the shape and atoms relaxed, at 0 K", "program": "dft", "known_error": "In our tests of r²SCAN on nine mostly stiff crystals without moments, the gap's dE/d ln V was on average 1.0 eV from the measured one and its dE/dP 7 meV per GPa, though a soft crystal's error per GPa can be many times that, and those tests say nothing of a magnet's slopes."}, "notes": ["The remaining notes are on the crystal's structure and ground state.", "The measured crystal that matches it was made under high pressure, and may be only metastable at normal pressure.", "A real form can lie above another if it is made at high pressure or temperature. DFT can also misrank two forms, as r²SCAN puts rutile above anatase, and hcp Co above bcc.", "In our tests on oxides, the gap in r²SCAN with a U missed measured ones by 0.5 eV on average, and was about as often too wide as too narrow.", "r²SCAN+U can choose the wrong magnetic order, or give one to a crystal that really has none."], "structure": {"cell": {"a": 3.011, "b": 4.457, "c": 4.967}, "sites": [["Fe", "2a", 0, 0.2197, 0], ["O", "2a", 0, 0.0068, 0.3399], ["O", "2a", 0, 0.4955, 0.6447], ["H", "2a", 0, 0.3199, 0.5202]], "relaxed_in": "r²SCAN+U (U = 2.5 eV on Fe)", "starting_structure": "a measured one from the Crystallography Open Database"}, "values": {"gap_slope_with_pressure_meV_per_GPa": -12.2, "gap_slope_with_log_volume_eV": 1.75, "least_direct_gap_slope_with_log_volume_eV": 1.86, "log_moment_slope_with_log_volume": 0.06, "hydrostatic_bulk_modulus_GPa": 144}, "measured": ["The measured bulk modulus is 135 GPa, at 300 K, by x-ray diffraction under pressure (Suzuki, Journal of Mineralogical and Petrological Sciences, 2016).", "A bulk modulus that is fitted to volumes under pressure depends on how fast the fit lets it rise with pressure, and can be off by several per cent. At room temperature it also tends to lie below its value at 0 K."], "ground_state": {"method": "r²SCAN+U", "program": "dft", "energy_above_hull_meV_per_atom": 6, "band_gap_eV": 2.24, "magnetic_order": "antiferromagnetic"}, "notes_on_the_results": {"notes": ["With 2% less and more volume (steps of 0.02 in ln V), and the shape and atoms relaxed, in the same magnetic order, the pressure changes by +3.05 and −2.69 GPa, which is a bulk modulus of 144 GPa. Each 1% of volume changes a by 0.27%, b by 0.44% and c by 0.29%.", "The r²SCAN+U gap changes by −36 meV when squeezed and by +34 meV when stretched, so dE/d ln V is 1.75 eV and dE/dP is −12.2 meV per GPa.", "The least direct gap changes by −38 meV when squeezed and by +36 meV when stretched, so its dE/d ln V is 1.86 eV and its dE/dP is −13.0 meV per GPa.", "The integral of the spin density's size, which is 1.13 μB per atom, changes by −0.14% when squeezed and by +0.12% when stretched, so d ln m/d ln V is 0.06.", "The remaining notes are on the crystal's structure and ground state.", "The crystal lies 6 meV per atom above another structure of this formula, a measured one (COD 2211652) in space group Pnma."]}, "run_times": {"this_property": ["r²SCAN+U relaxation in a fixed cell, 6 runs (8 atoms, 540 k-points, spin-polarised): from 11 s (1 step) to 29 s (6 steps) on 16 vCPUs (AMD EPYC), summing to 2.1 min.", "r²SCAN+U single point with band energies, 3 runs (8 atoms, 540 k-points, bands at 118 k-points, spin-polarised): 11 to 12 s each on 16 vCPUs (AMD EPYC), summing to 35 s.", "Together these used 43 vCPU-minutes."]}}